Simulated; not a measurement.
{"formula": "Cs4I2O9", "space_group": "P6_3/mmc", "property": "electric field gradients and quadrupole couplings", "method": {"name": "r²SCAN", "program": "dft", "known_error": "In our tests on 74 crystals, 83 quadrupole couplings of various elements lay typically 10% from the measured ones, and within 25% four times in five, though small ones can be far off."}, "notes": ["The gradients are for atoms at rest. Vzz is the tensor's principal value of largest size. A coupling is the size of eQVzz/h, for the isotope's tabulated quadrupole moment Q (Stone, IAEA, INDC(NDS)-0833, 2021). A site's number counts its element's sites in the structure's order.", "Spin–orbit coupling is left out, which can move the gradients at and beside I. In our tests it moved some heavy elements' by next to nothing, and Bi's in Bi₂Se₃ by over half.", "The remaining notes are on the crystal's structure and ground state.", "The gap in r²SCAN is typically 20 to 30% too narrow, by our tests."], "structure": {"cell": {"a": 6.701, "c": 16.204}, "sites": [["Cs", "2a", 0, 0, 0], ["Cs", "2b", 0, 0, 0.25], ["Cs", "4f", "1/3", "2/3", 0.0964], ["I", "4f", "1/3", "2/3", 0.6608], ["O", "6h", 0.5436, 0.0872, 0.25], ["O", "12k", 0.1968, 0.3936, 0.6071]], "relaxed_in": "r²SCAN", "starting_structure": "a guess, made by putting other elements into another crystal's structure, and relaxing or resizing it with learned potentials"}, "values": {"sites": {"Cs1": {"Vzz_1e21_V_per_m2": -1.31, "asymmetry": 0.0, "isotope": "133Cs", "quadrupole_coupling_size_MHz": 0.109, "highest_NQR_line_MHz": 0.023}, "Cs2": {"Vzz_1e21_V_per_m2": 2.44, "asymmetry": 0.0, "isotope": "133Cs", "quadrupole_coupling_size_MHz": 0.203, "highest_NQR_line_MHz": 0.043}, "Cs3": {"Vzz_1e21_V_per_m2": 4.15, "asymmetry": 0.0, "isotope": "133Cs", "quadrupole_coupling_size_MHz": 0.344, "highest_NQR_line_MHz": 0.074}, "I": {"Vzz_1e21_V_per_m2": 10.6, "asymmetry": 0.0, "Vzz_axis": "along c", "isotope": "127I", "quadrupole_coupling_size_MHz": 176, "highest_NQR_line_MHz": 52.9}, "O1": {"Vzz_1e21_V_per_m2": -14.5, "asymmetry": 0.6, "isotope": "17O", "quadrupole_coupling_size_MHz": 9.0, "highest_NQR_line_MHz": 2.54}, "O2": {"Vzz_1e21_V_per_m2": 16.4, "asymmetry": 0.03, "isotope": "17O", "quadrupole_coupling_size_MHz": 10.1, "highest_NQR_line_MHz": 3.04}}}, "ground_state": {"method": "r²SCAN", "program": "dft", "energy_above_hull_meV_per_atom": 0, "magnetic_order": "none"}, "notes_on_the_results": {"notes": ["By Löwdin's projections, I's p orbital along the axis of Vzz holds 0.85 electrons, and the two across it 0.84 each on average. These counts move charge from anions to cations, so they compare only between sites with like neighbours, and to about 0.03 electron. In our tests an imbalance of under 0.2 electron followed the gradient poorly."]}, "run_times": {"this_property": ["r²SCAN single point with electric field gradients (30 atoms, 108 k-points): 10 s on 16 vCPUs (Intel Xeon).", "r²SCAN single point (30 atoms, 108 k-points): 23 s on 16 vCPUs (Intel Xeon).", "Together these used 8.8 vCPU-minutes."]}}